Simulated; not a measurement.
{"formula": "C3H3F3LiNO3S", "space_group": "P2_1/c", "property": "relaxed structure and formation energy", "method": {"name": "r²SCAN+rVV10", "program": "dft", "known_error": "On molecular and organic crystals with hydrogen in our tests, none with a Hubbard U, it put 14 formation energies 0.1 eV per atom below their measured enthalpies, and made volumes 5% too small, on average. Its competing phases and elements may have used any of our builds. Put on one zero, their energies agreed within 0.13 meV per atom in nine of ten, but about one magnetic run in fifty ended in another state."}, "notes": ["The hull is built from a list of measured and predicted phases of these elements, in the same method. Most of those were relaxed by a learned potential and then loosely by DFT, which in a few left the potential's cell as it was.", "The formation energy leaves out zero-point energy, which matters with so much hydrogen.", "An organic compound can lie far above the hull and still keep, since its bonds change only over high barriers.", "The groups are judged by their atoms' distances, and leave out bonds to metals.", "A label such as C1 counts that element's sites, in the structure's order.", "Our list of phases has no other structure of this formula, so none was compared.", "The gap in r²SCAN+rVV10 is typically 20 to 30% too narrow, by our tests."], "structure": {"cell": {"a": 5.37, "b": 14.238, "c": 9.164, "beta": 89.57}, "sites": [["Li", "4e", 0.2113, 0.0609, 0.1725], ["C", "4e", 0.2186, 0.7429, 0.5506], ["C", "4e", 0.258, 0.0769, 0.5105], ["C", "4e", 0.2649, 0.1075, 0.66], ["O", "4e", 0.1143, 0.6094, 0.363], ["O", "4e", 0.2592, 0.5658, 0.6059], ["O", "4e", 0.4518, 0.1357, 0.0707], ["N", "4e", 0.2514, 0.0546, 0.3898], ["H", "4e", 0.0957, 0.0854, 0.7169], ["H", "4e", 0.2774, 0.1841, 0.6628], ["H", "4e", 0.4273, 0.078, 0.7141], ["S", "4e", 0.2923, 0.6254, 0.4784], ["F", "4e", -0.0103, 0.7435, 0.6082], ["F", "4e", 0.2295, 0.6927, 0.9444], ["F", "4e", 0.3822, 0.7342, 0.1529]], "relaxed_in": "r²SCAN+rVV10", "before_relaxation": {"source": "a measured one from the Crystallography Open Database", "space_group": "P2_1/c", "cell": {"a": 5.481, "b": 14.79, "c": 9.409, "beta": 90.06}, "sites": [["Li", "4e", 0.222, 0.0614, 0.1656], ["C", "4e", 0.2226, 0.734, 0.5564], ["C", "4e", 0.2553, 0.0754, 0.5008], ["C", "4e", 0.2624, 0.0945, 0.6532], ["O", "4e", 0.0966, 0.6087, 0.3779], ["O", "4e", 0.2526, 0.5642, 0.6091], ["O", "4e", 0.4749, 0.1279, 0.0694], ["N", "4e", 0.2502, 0.0616, 0.382], ["H", "4e", 0.1257, 0.0641, 0.7001], ["H", "4e", 0.2498, 0.1599, 0.6685], ["H", "4e", 0.4165, 0.0725, 0.6931], ["S", "4e", 0.2799, 0.6211, 0.4852], ["F", "4e", 0.0005, 0.7376, 0.614], ["F", "4e", 0.2355, 0.704, 0.9546], ["F", "4e", 0.3849, 0.7457, 0.1551]]}}, "values": {"formation_energy_eV_per_atom": -1.076, "energy_above_hull_meV_per_atom": 292, "cohesive_energy_eV_per_atom": 4.46, "band_gap_eV": 6.75, "gap_is_direct": false, "least_direct_gap_eV": 6.76, "density_g_per_cm3": 1.87, "volume_Å3_per_atom": 11.68, "magnetic_order": "none", "covalent_groups_of_non_metals_per_formula_unit": {"CF3O3S": 1, "C2H3N": 1}, "dimensions_of_bonding": 1, "is_polar": false, "nearest_neighbours_Å": {"C–H": 1.09, "C–N": 1.15, "C–F": 1.33, "O–S": 1.45, "Li–O": 1.91}, "neighbours": {"Li": "3 O (2 at 1.91 and 1 at 1.92 Å) and 1 N at 2.01 Å [LiO₃N tetrahedron, angles 105 to 116°]", "C1": "3 F (2 at 1.33 and 1 at 1.34 Å) and 1 S at 1.84 Å", "C2": "1 N at 1.15 Å and 1 C at 1.44 Å (N–C–C 178°)", "C3": "3 H at 1.09 Å and 1 C at 1.44 Å", "O1, O2 and O3": "1 S at 1.45 Å and 1 Li at 1.91 to 1.92 Å", "N": "1 C at 1.15 Å and 1 Li at 2.01 Å", "H1, H2 and H3": "1 C at 1.09 Å", "S": "3 O at 1.45 Å and 1 C at 1.84 Å", "F1, F2 and F3": "1 C at 1.33 to 1.34 Å"}, "lowest_mixture_of_other_formulas": [{"formula": "CO2", "space_group": "Pa-3", "share_of_atoms": 0.3, "formation_energy_eV_per_atom": -1.384, "structure_is_from": "the Materials Project"}, {"formula": "LiHF2", "space_group": "R-3m", "share_of_atoms": 0.267, "formation_energy_eV_per_atom": -2.488, "structure_is_from": "the Materials Project"}, {"formula": "NH4(HF)3F", "space_group": "R3c", "share_of_atoms": 0.133, "formation_energy_eV_per_atom": -1.365, "structure_is_from": "the Materials Project"}, {"formula": "C", "share_of_atoms": 0.1}, {"formula": "NH4HF2", "space_group": "Pmna", "share_of_atoms": 0.089, "formation_energy_eV_per_atom": -1.183, "structure_is_from": "the Materials Project"}, {"formula": "S", "share_of_atoms": 0.067}, {"formula": "N2", "space_group": "P4_2/mnm", "share_of_atoms": 0.044, "formation_energy_eV_per_atom": -0.047, "structure_is_from": "the Materials Project"}], "energy_above_that_mixture_meV_per_atom": 292}, "measured": ["Measured at 173 K: a = 5.481 Å, b = 14.790 Å, c = 9.409 Å and β = 90.06° (Brooks et al., Acta Crystallographica E, 2002; COD 2201009). The relaxed volume is 8.1% smaller. In the measured cell, the relaxed fractional coordinates put every atom but H within 0.21 Å of its measured place, and every H within 0.40 Å. A measured place of H is often rough, above all where it was found with X-rays, which hardly see H and put it too near the atom that it is bonded to.", "Measured: volume 12.71 Å³/atom (173 K, diffraction)."], "notes_on_the_results": {"notes": ["DFT reaches this structure both by itself and after a learned potential has taken the relaxation's first steps. No distortion of lower symmetry was looked for, except any that an order of spins or orbitals brings, so the crystal may be unstable against one.", "Its volume ends 8% smaller than in the measured structure from which it began. The calculation leaves out thermal and zero-point expansion.", "Through its 3 O and 1 N, Li shares corners with 3 S. Through its 3 O, S shares corners with 3 Li. That count leaves out C and F.", "The strongest bonds, judged by their lengths, form chains, and the shortest contact between those is O–H at 2.37 Å. Between atoms other than H it is F–F at 2.98 Å.", "The formation energy is relative to bcc Li, graphite, O₂ molecules, N₂ molecules, H₂ molecules, orthorhombic S₈ and F₂ molecules.", "The relaxed crystal is itself among the listed phases, and the Materials Project or the COD lists a sample in its space group.", "No moments survive from a start with parallel spins.", "The band gap is indirect, from the zone-boundary point k = (0, 0, 0.5) to the zone-boundary point k = (0.5, 0, 0). The least direct gap lies at a point near k = (0.01, 0, −0.37). Here k is in the reciprocal axes of the conventional cell."]}, "run_times": {"relaxation_and_ground_state": ["The learned potential PET-MAD, first guess at the structure, which DFT may not use (60 atoms): 39 s on 4 vCPUs (AMD EPYC).", "r²SCAN+rVV10 single point, 2 runs (60 atoms, 12 k-points, spin-polarised): 17 to 20 s each on 16 vCPUs (AMD EPYC).", "r²SCAN+rVV10 relaxation, 4 runs (60 atoms): from 15 s (12 k-points, 6 steps) to 39 s (12 k-points, 12 steps) on 16 vCPUs (AMD EPYC), summing to 1.8 min.", "r²SCAN+rVV10 single point with band energies, 3 runs (60 atoms, 16 k-points): from 15 s (bands at 14 k-points) to 32 s (bands at 66 k-points) on 16 vCPUs (AMD EPYC), summing to 68 s.", "Together these used 60 vCPU-minutes."]}}